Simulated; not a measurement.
{"formula": "BaSrCdBiSb", "space_group": "Cmc2_1", "property": "electric field gradients and quadrupole couplings", "method": {"name": "r²SCAN+rVV10", "program": "dft", "known_error": "In our tests on 74 crystals, 83 quadrupole couplings of various elements lay typically 10% from the measured ones, and within 25% four times in five, though small ones can be far off."}, "notes": ["The gradients are for atoms at rest. Vzz is the tensor's principal value of largest size. A coupling is the size of eQVzz/h, for the isotope's tabulated quadrupole moment Q (Stone, IAEA, INDC(NDS)-0833, 2021, and for Bi arXiv:2503.19488). The gradients are calculated with harder PAW data than usual, which can change the gradients at elements other than Bi by about a tenth.", "Spin–orbit coupling is left out, which can move the gradients at and beside Bi and Sb. In our tests it moved some heavy elements' by next to nothing, and Bi's in Bi₂Se₃ by over half.", "The remaining notes are on the crystal's structure and ground state.", "The ground state's two gaps alone don't show whether spin–orbit coupling has inverted the bands.", "Without spin–orbit coupling, the gap in r²SCAN+rVV10 of a compound of Pb, Bi or Po can be far wider than the real one, as it is in PbTe and Bi₂Te₃.", "With spin–orbit coupling a gap in r²SCAN+rVV10 is usually too narrow, unless the bands are inverted, so it needn't be nearer the real one than the gap without."], "caution": "Some of these results are doubtful; see the notes after them.", "values": {"sites": {"Ba": {"Vzz_1e21_V_per_m2": 3.95, "asymmetry": 0.63, "isotope": "137Ba", "quadrupole_coupling_size_MHz": 22.5, "highest_NQR_line_MHz": 12.0}, "Sr": {"Vzz_1e21_V_per_m2": 2.91, "asymmetry": 0.22, "isotope": "87Sr", "quadrupole_coupling_size_MHz": 21.4, "highest_NQR_line_MHz": 3.56}, "Cd": {"Vzz_1e21_V_per_m2": -4.38, "asymmetry": 0.66}, "Bi": {"Vzz_1e21_V_per_m2": -48.4, "asymmetry": 0.82, "Vzz_axis": "along a", "isotope": "209Bi", "quadrupole_coupling_size_MHz": 494, "highest_NQR_line_MHz": 77.7}, "Sb": {"Vzz_1e21_V_per_m2": -19.7, "asymmetry": 0.61, "isotope": "121Sb", "quadrupole_coupling_size_MHz": 258, "highest_NQR_line_MHz": 72.8}}}, "structure": {"cell": {"a": 4.858, "b": 17.689, "c": 8.546}, "sites": [["Ba", "4a", 0, 0.0352, 0], ["Sr", "4a", 0, 0.2097, 0.3501], ["Cd", "4a", 0, 0.4073, 0.1551], ["Bi", "4a", 0, 0.4291, 0.7943], ["Sb", "4a", 0, 0.1752, 0.728]], "relaxed_in": "r²SCAN+rVV10", "starting_structure": "a calculated one from the Open Quantum Materials Database"}, "ground_state": {"method": "r²SCAN+rVV10", "program": "dft", "energy_above_hull_meV_per_atom": 50, "magnetic_order": "none"}, "notes_on_the_results": {"notes": ["By Löwdin's projections, Bi's p orbital along the axis of Vzz holds 1.40 electrons, and the two across it 1.31 each on average. These counts move charge from anions to cations, so they compare only between sites with like neighbours, and to about 0.03 electron. In our tests an imbalance of under 0.2 electron followed the gradient poorly.", "Where the asymmetry is near 1, Vzz's sign and axis say little."]}, "run_times": {"this_property": ["r²SCAN+rVV10 single point with electric field gradients (10 atoms, 144 k-points, 800 eV cutoff): 4.4 min on 4 vCPUs (Intel Xeon).", "r²SCAN+rVV10 single point (10 atoms, 144 k-points): 1.7 min on 4 vCPUs (Intel Xeon).", "Together these used 24 vCPU-minutes."]}}